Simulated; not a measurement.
{"formula": "Sr2YSbO6", "space_group": "P2_1/c", "property": "point defect", "of": {"defect": "O vacancy", "site": ["O", "4e", 0.1893, 0.0201, 0.2651]}, "method": {"name": "r²SCAN supercell at one k-point, searched from several starting structures in PBEsol, corrected for its size, and set against HSE06's band edges", "program": "VASP 6.6.1, with our DFT code for the band edges and the permittivity, and pydefect 0.10.1 for the correction", "known_error": "Seven anion vacancies' levels were 0.6 eV from measured ones on average; formation energies were 0.5 eV off for Schottky and Frenkel pairs, nearly all in halides, and a like calculation of neutral oxygen vacancies was 0.8 eV off."}, "notes": ["Charges from +2 to 0 were calculated, in a supercell of 80 atoms whose images lie 11.6 Å apart. There, at one mean-value k-point, away from Γ, VASP relaxed nine defect structures with PBEsol, and then, with r²SCAN, the best at each charge that the defect held. A relaxation stops, often at its first step in the second functional, once it is predicted to gain under 4 meV more in the first or 8 meV in the second, and that gain is counted. One that runs out of steps may have up to 50 meV left. The size correction (after Kumagai and Oba) uses a static permittivity of 15.4 to 17.5 by axis. Of three sites it is on the one that is lowest at a charge of +2, by 0.00 and 0.05 eV in PBEsol. Its other charges were started only there, and on another site its levels may differ.", "The remaining notes are on the crystal's structure and ground state.", "The gap in r²SCAN is typically 20 to 30% too narrow, by our tests."], "caution": "Some of these results are doubtful; see the notes after them.", "values": {"host_band_gap_eV": 5.77, "stable_charges": [2, 1, 0], "further_charges_may_be_stable": true, "transition_levels": [{"charges": "+2/+1", "above_valence_band_eV": 2.73, "below_conduction_band_eV": 3.04}, {"charges": "+1/0", "above_valence_band_eV": 2.84, "below_conduction_band_eV": 2.94}], "formation_energy_with_fermi_level_at_valence_band_top_eV": {"+2": -3.86, "+1": -1.13, "0": 1.71}, "formation_energy_with_fermi_level_in_mid_gap_eV": 1.71, "growth_for_these_energies": {"favours_the_defect": "most", "chemical_potentials_from_elements_at_0_K_eV": {"O": -3.13}, "in_equilibrium_with": ["elemental Sb", "solid SrO from the Materials Project", "solid SrY₂O₄ from the Materials Project"]}, "opposite_growth": {"chemical_potentials_from_elements_at_0_K_eV": {"O": -1.1}, "in_equilibrium_with": ["O₂ gas at 1000 K and 1 bar"], "adds_to_formation_energy_eV": 2.03}, "unpaired_electrons": {"+2": 0, "+1": 1, "0": 0}, "capture_of_a_carrier": {"charge_before": 1, "captures": "electron", "zero_phonon_line_eV": 2.94, "relaxation_energy_eV": 1.32, "mean_phonon_energy_meV": 54, "huang_rhys_factor": 24.3, "classical_barrier_to_nonradiative_capture_eV": 0.5, "emission_peak_if_radiative_eV": 1.62, "emission_width_at_300_K_eV": 0.71}}, "structure": {"cell": {"a": 5.814, "b": 5.865, "c": 10.07, "beta": 125.03}, "sites": [["Sr", "4e", 0.2583, 0.0328, 0.7505], ["Y", "2a", 0, 0, 0], ["Sb", "2d", 0.5, 0, 0.5], ["O", "4e", 0.1893, 0.0201, 0.2651], ["O", "4e", 0.2683, 0.7008, 0.039], ["O", "4e", 0.3438, 0.228, 0.0414]], "relaxed_in": "r²SCAN", "starting_structure": "a calculated one from the Materials Project"}, "ground_state": {"method": "r²SCAN", "program": "our DFT code", "energy_above_hull_meV_per_atom": 0, "magnetic_order": "none"}, "notes_on_the_results": {"notes": ["Aligned by the mean electrostatic potential, HSE06's valence-band top lies 0.80 eV below r²SCAN's, and its conduction-band bottom 0.23 eV above r²SCAN's, whose gap is 4.74 eV with the supercell's settings. These values leave out spin–orbit coupling, which hardly changes the ground state's gap. Unless it is said below, a deep level stays put while those edges move, so its depth changes by that edge's shift.", "At a charge of +2, its nearest Sb (at first 1.99 Å away) moves about 0.2 Å outwards, and its nearest Y (at first 2.23 Å away) moves about 0.2 Å outwards. At a charge of +1, with one unpaired electron and 80% of the atoms' spin on one Sb and four O, its nearest Sb (at first 1.99 Å away) moves by under 0.05 Å on average, and its nearest Y (at first 2.23 Å away) moves about 0.15 Å outwards. At a charge of 0, its nearest Sb (at first 1.99 Å away) moves about 0.2 Å inwards, and its nearest Y (at first 2.23 Å away) moves about 0.1 Å outwards.", "At a charge of +1 the defect can capture an electron from the conduction-band bottom, which frees 2.94 eV. The atoms then move, by 3.3 amu^½ Å in mass-weighted distance, and give 1.32 eV to phonons, so the emission peaks at 1.62 eV. Of that relaxation, 0.39 eV is the correction for the cell's size, mostly for the ions' polarisation beyond it. The motion and its forces are only those within the cell. By the forces that set off that motion, the phonons' mean energy is 54 meV, and so the Huang–Rhys factor is 24. That makes the band 0.63 eV wide at half its height in the cold, and 0.71 eV at 300 K. The two states' parabolas cross 0.50 eV up, which is the classical barrier to capture without light. Any error in HSE06's gap passes into these energies. Stiff modes rule the phonons' mean energy, so the Huang–Rhys factor is a lower bound. The electron is taken from its band's edge, though by this method it first traps itself in this crystal, by 0.75 eV, which would lower the zero-phonon line by as much. In our tests in GaN, this method's emission peaks were 0.15 to 0.9 eV too low.", "No run was made at a negative charge, since the search stops where PBEsol shows no level of the defect's own for more electrons, so such a state isn't ruled out.", "O₂ is taken as no richer than at 1000 K and 1 bar, and all else is at 0 K. With the Fermi level less than 1.93 eV above the valence-band top its energy is below zero, so it would form until it had pushed the Fermi level back.", "The charge +1 is stable by only 0.05 eV, which is within this method's error, so it may not be stable at all. HSE06 often makes so wide a gap too narrow, by a few tenths of an eV or, in the widest, by over 2 eV, so levels may lie further from one edge or both than is given, and one just inside the true gap may be missed. The edges' error also passes into the formation energies of charged states, and of those with a shallow or localised carrier.", "The remaining notes are on the crystal's structure and ground state.", "Learned potentials relaxed some other structures of this formula and put them higher, and DFT didn't calculate them, so one may still be lower."]}, "run_times": {"this_property": ["Our DFT code, r²SCAN single point (20 atoms, 36 k-points): 12 s on 4 vCPUs (AMD EPYC).", "Our DFT code, HSE06 single point with band energies (20 atoms, 24 k-points, bands at 4 k-points): 97 s on 16 vCPUs (AMD EPYC).", "Our DFT code, r²SCAN single point with band energies (20 atoms, 64 k-points, bands at 4 k-points): 16 s on 4 vCPUs (AMD EPYC).", "Our DFT code, r²SCAN DFPT Γ-point phonons, permittivity and Born charges with their ground state (20 atoms, 36 k-points, further k-points of its own for the field's response): 40 s on 16 vCPUs (AMD EPYC).", "pydefect, finite-size charge corrections, 9 runs: 2 to 3 s each on 4 vCPUs, summing to 26 s.", "Its runs, timed or not, include those on the perfect crystal, and any on an element, but not those behind its hull of competing phases."]}}